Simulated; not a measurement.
{"formula": "Rh4Pt4Sb", "space_group": "I4/mmm", "property": "plasma frequency and Fermi velocity", "method": {"name": "r²SCAN", "program": "The DFT code and BoltzTraP2 26.3.1", "known_error": "In our tests on 28 metals, its plasma frequencies missed the measured ones by 13% in the median and were mostly too high, most of all in the magnets Fe and FeSn, at 1.7 and 2.6 times the measured."}, "notes": ["BoltzTraP2 interpolated the bands from 2418 irreducible k-points. The sums over the Fermi surface are at 300 K, without spin–orbit coupling. The plasma frequency is Drude's, unscreened. All electrons are taken to have one mean free path λ, which isn't calculated. Correlations that make electrons heavier are left out."], "structure": {"cell": {"a": 8.328, "c": 3.894}, "sites": [["Rh", "8h", 0.3352, 0.3352, 0], ["Pt", "8i", 0.3315, 0, 0], ["Sb", "2a", 0, 0, 0]], "relaxed_in": "r²SCAN", "starting_structure": "a calculated one from the Alexandria database"}, "values": {"plasma_frequency_eV": 5.65, "rms_fermi_velocity_1e5_m_per_s": 4.33, "resistivity_times_mean_free_path_1e-16_ohm_m2": 7.07, "lowest_plasma_frequency_eV": 5.49, "highest_plasma_frequency_eV": 5.94, "resistivity_times_mean_free_path_along_best_axis_1e-16_ohm_m2": 6.68, "resistivity_times_mean_free_path_along_worst_axis_1e-16_ohm_m2": 7.28}, "ground_state": {"method": "r²SCAN", "program": "dft", "energy_above_hull_meV_per_atom": 37, "magnetic_order": "none"}, "notes_on_the_results": {"notes": ["The plasma frequency is 5.49 eV in the ab plane and 5.94 along c, with a root mean square of 5.65. On their own k-mesh, these sums have 0.98 states per eV and atom at the Fermi level.", "The resistivity times λ is 7.28 × 10⁻¹⁶ Ω m² in the ab plane and 6.68 along c, with a harmonic mean of 7.07."]}, "run_times": {"this_property": ["r²SCAN single point with band energies (9 atoms, 320 k-points, bands at 78 k-points): 17 s on 4 vCPUs (AMD EPYC).", "r²SCAN single point with band energies, 10 runs (9 atoms, 320 k-points): from 8 s (bands at 159 k-points) to 22 s (bands at 320 k-points) on 16 vCPUs (AMD EPYC), summing to 2.6 min.", "BoltzTraP2, band interpolation and Boltzmann transport, 5 runs (9 atoms, 9 bands): from 5 s (357 irreducible k-points) to 63 s (2,418 irreducible k-points) on 4 vCPUs (AMD EPYC), summing to 98 s.", "Together these used 49 vCPU-minutes."]}}